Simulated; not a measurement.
{"formula": "Ge2TeS", "space_group": "P2_1/m", "property": "relaxed structure and formation energy", "method": {"name": "r²SCAN", "program": "dft", "known_error": "On compounds other than oxides and halides in our tests, it missed measured formation enthalpies by 0.06 eV per atom and volumes by 1.6% on average. Its competing phases and elements may have used any of our builds. Put on one zero, their energies agreed within 0.13 meV per atom in nine of ten, but about one magnetic run in fifty ended in another state."}, "notes": ["A learned potential took the relaxation's first steps, and DFT finished it. No distortion of lower symmetry was looked for, except any that an order of spins or orbitals brings, so the crystal may be unstable against one.", "The values with spin–orbit coupling rest on a further run, with no atom moved. All the others leave it out.", "The hull is built from a list of measured and predicted phases of these elements, in the same method. Most of those were relaxed by a learned potential and then loosely by DFT, which in a few left the potential's cell as it was.", "A label such as Ge1 counts that element's sites, in the structure's order.", "The formation energy is relative to diamond Ge, trigonal Te and orthorhombic S₈.", "Our list of phases has no other structure of this formula, so none was compared."], "caution": "Some of these results are doubtful; see the notes after them.", "values": {"formation_energy_eV_per_atom": -0.077, "energy_above_hull_meV_per_atom": 106, "cohesive_energy_eV_per_atom": 3.32, "band_gap_eV": 0.59, "gap_is_direct": false, "least_direct_gap_eV": 0.86, "density_g_per_cm3": 5.01, "volume_Å3_per_atom": 25.25, "magnetic_order": "none", "formation_energy_with_spin_orbit_eV_per_atom": -0.073, "band_gap_with_spin_orbit_eV": 0.58, "least_direct_gap_with_spin_orbit_eV": 0.83, "dimensions_of_bonding": 3, "is_polar": false, "nearest_neighbours_Å": {"Ge–S": 2.37, "Ge–Te": 2.77}, "neighbours": {"Ge1": "3 S (1 at 2.37 and 2 at 2.54 Å) and 2 Te at 3.40 Å", "Ge2": "4 Te (2 at 2.77, 1 at 2.98 and 1 at 3.08 Å) and 2 S at 3.12 Å", "Te": "6 Ge at 2.77 to 3.40 Å", "S": "5 Ge (1 at 2.37, 2 at 2.54 and 2 at 3.12 Å)"}, "shortest_distances_of_other_pairs_Å": {"Ge–Ge": 3.52}, "lowest_mixture_of_other_formulas": [{"formula": "GeTe", "space_group": "R-3m", "share_of_atoms": 0.5, "formation_energy_eV_per_atom": -0.066, "structure_is_from": "Alexandria"}, {"formula": "GeS2", "space_group": "P2_1/c", "share_of_atoms": 0.375, "formation_energy_eV_per_atom": -0.402, "structure_is_from": "the Materials Project"}, {"formula": "Ge", "share_of_atoms": 0.125}], "energy_above_that_mixture_meV_per_atom": 106}, "structure": {"cell": {"a": 5.981, "b": 4.016, "c": 8.498, "beta": 98.33}, "sites": [["Ge", "2e", 0.226, 0.25, 0.4589], ["Ge", "2e", 0.2253, 0.25, 0.9159], ["Te", "2e", 0.7213, 0.25, 0.8564], ["S", "2e", 0.8316, 0.25, 0.3676]], "relaxed_in": "r²SCAN", "before_relaxation": {"source": "a calculated one from the Alexandria database", "space_group": "P2_1/m", "cell": {"a": 6.004, "b": 4.076, "c": 8.197, "beta": 97.64}, "sites": [["Ge", "2e", 0.2175, 0.25, 0.4398], ["Ge", "2e", 0.2185, 0.25, 0.9014], ["Te", "2e", 0.7236, 0.25, 0.8522], ["S", "2e", 0.8189, 0.25, 0.3617]]}}, "notes_on_the_results": {"notes": ["With a gap as narrow as this crystal's, r²SCAN can put the wrong valley lowest, as it does in Ge.", "Through its 2 Te and 3 S, Ge1 shares edges with 8 Ge, and corners with 6 Ge (Ge–Te/S–Ge 109 to 164°). Through its 4 Te and 2 S, Ge2 shares edges with 10 Ge, and corners with 8 Ge (Ge–Te/S–Ge 109 to 164°).", "No moments survive from a start with parallel spins.", "The band gap is indirect, from a point near k = (0.32, 0, 0.14) to the zone-boundary point k = (0.5, 0, −0.5). The least direct gap lies at a point near k = (0.32, 0, −0.09). Here k is in the reciprocal axes of the conventional cell.", "Without spin–orbit coupling, a narrow gap in r²SCAN of a compound of Sb, Te, Hg or Tl can be too wide as well as too narrow."]}, "run_times": {"relaxation_and_ground_state": ["The learned potential PET-MAD, first guess at the structure, which DFT may not use (8 atoms): 12 s on 4 vCPUs (Intel Xeon).", "r²SCAN single point, 2 runs (8 atoms): 6 s (60 k-points) and 9 s (48 k-points, spin-polarised) on 4 vCPUs (Intel Xeon).", "r²SCAN relaxation, 2 runs (8 atoms): 35 s (200 k-points, 10 steps) and 97 s (105 k-points, 12 steps) on 4 vCPUs (AMD EPYC).", "r²SCAN single point with band energies, 5 runs (8 atoms, 120 k-points): from 6 s (bands at 10 k-points) to 21 s (bands at 200 k-points) on 4 vCPUs (Intel Xeon), summing to 67 s.", "r²SCAN+SOC single point with band energies (8 atoms, 60 k-points, bands at 16 k-points): 14 s on 4 vCPUs (AMD EPYC 9R45).", "Together these used 16 vCPU-minutes."]}}